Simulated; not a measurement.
{"formula": "KZn4AsP2", "space_group": "R-3m", "property": "lattice thermal conductivity", "of": {"temperature_K": 300}, "method": {"name": "the phonons' Boltzmann equation with three-phonon, four-phonon and isotope scattering, and wave-like tunnelling between branches, on forces from r²SCAN", "program": "The DFT code, phono3py 4.13 and FourPhonon 1.3, with our own scripts for the force constants", "known_error": "In our test of r²SCAN near 300 K on 7 crystals with such strongly damped phonons, it was typically a factor of 1.4 from the measured value, and mostly too low."}, "notes": ["The crystal is taken as perfectly ordered, and any mixing of its elements on one kind of site, as in a solid solution, would usually lower the conductivity, and greatly if their masses differ widely.", "The conductivity is a mean over directions, for the perfect lattice as it is at 0 K, whether or not that survives to this temperature.", "The force constants were fitted to the forces in 108 randomly displaced supercells, with Born charges found by perturbation theory with r²SCAN.", "The strongest bonds set the cubic forces' share, which says little of a loosely held atom.", "The carriers' medians are weighted by the heat that each mode carries, and that of the free path needn't be the product of the other two. These medians follow whichever modes still carry the heat, so more scattering can raise them.", "The carriers' speed along a direction is only its part that way, and the figures that name no direction are of the mean.", "Branches are counted from the lowest at each wavevector.", "The phonons' mesh has 1,521 wavevectors, and a listed mode's share of the heat is that of all its equivalent wavevectors together. The modes nearest Γ also stand for the longer waves that the mesh misses, so their shares, and those of the lowest frequencies, depend on the mesh. The four-phonon rates are sampled at random, so the lifetime and share of a mode that is scattered mostly that way can be far off.", "Tunnelling between branches is in the conductivity, and is left out of the shares of the heat and of the medians.", "An element's sites are numbered in the order in which the structure lists them.", "Wavevectors q are in the reciprocal axes of the conventional cell."], "caution": "Some of these results are doubtful; see the notes after them.", "structure": {"cell": {"a": 4.054, "c": 34.715}, "sites": [["K", "3a", 0, 0, 0], ["Zn", "6c", 0, 0, 0.1982], ["Zn", "6c", 0, 0, 0.4114], ["As", "3b", 0, 0, 0.5], ["P", "6c", 0, 0, 0.266]], "relaxed_in": "r²SCAN", "starting_structure": "a calculated one from the Open Quantum Materials Database"}, "values": {"conductivity_W_per_m_K": 1.6, "conductivity_by_axis_W_per_m_K": {"a": 2.1, "b": 2.1, "c": 0.76}, "isotopically_pure_conductivity_W_per_m_K": 1.6, "conductivity_in_100_nm_grains_W_per_m_K": 1.4, "conductivity_by_axis_within_one_100_nm_grain_W_per_m_K": {"a": 1.8, "b": 1.8, "c": 0.52}, "frequency_below_which_heat_is_carried_in_100_nm_grains_cm-1": {"50%": 67, "90%": 153}, "percent_of_heat_by_the_lowest_three_branches_in_100_nm_grains": 45, "lattice_thermal_diffusivity_mm2_per_s": 0.86, "isochoric_heat_capacity_MJ_per_m3_K": 1.89, "heat_carriers": {"median_free_path_nm": 6.6, "median_speed_km_per_s": 2.2, "median_lifetime_ps": 2.9, "percent_of_heat_capacity_that_carries_half_the_heat": 2.0}, "heat_carriers_along_the_best_direction": {"median_speed_km_per_s": 1.7, "median_lifetime_ps": 2.6, "percent_of_heat_capacity_that_carries_half_the_heat": 1.7}, "heat_carriers_along_the_worst_direction": {"median_speed_km_per_s": 1.9, "median_lifetime_ps": 19, "percent_of_heat_capacity_that_carries_half_the_heat": 0.05}, "frequency_below_which_heat_is_carried_cm-1": {"50%": 57, "90%": 140}, "percent_of_heat_by_frequency_cm-1": {"0 to 20": 9, "20 to 40": 30, "40 to 60": 13, "60 to 80": 15, "80 to 100": 14, "100 to 120": 5, "120 to 140": 4, "140 to 160": 3, "160 to 180": 3, "over 180": 5}, "percent_of_heat_by_branch": {"1": 13, "2": 20, "3": 21, "4": 5, "5": 6, "6": 3, "7 to 24": 32}, "modes_that_carry_the_most_heat": [{"branch": 3, "at": "q = (0, 0, 1/3)", "equivalent_wavevectors": 2, "frequency_cm-1": 13, "speed_km_per_s": 4.1, "lifetime_ps": 120, "percent_of_heat": 3.6}, {"branch": 2, "at": "q = (1/13, 0, 0)", "equivalent_wavevectors": 6, "frequency_cm-1": 21, "speed_km_per_s": 2.7, "lifetime_ps": 32, "percent_of_heat": 3.5}, {"branch": 2, "at": "q = (1/13, 0, 1/3)", "equivalent_wavevectors": 6, "frequency_cm-1": 22, "speed_km_per_s": 2.5, "lifetime_ps": 39, "percent_of_heat": 3.1}, {"branch": 3, "at": "q = (1/13, 0, 0)", "equivalent_wavevectors": 6, "frequency_cm-1": 37, "speed_km_per_s": 4.4, "lifetime_ps": 9.2, "percent_of_heat": 2.7}, {"branch": 1, "at": "q = (1/13, 0, 0)", "equivalent_wavevectors": 6, "frequency_cm-1": 17, "speed_km_per_s": 2.4, "lifetime_ps": 24, "percent_of_heat": 2.0}, {"branch": 3, "at": "q = (0, 1/13, 1/3)", "equivalent_wavevectors": 6, "frequency_cm-1": 37, "speed_km_per_s": 4.0, "lifetime_ps": 9.2, "percent_of_heat": 1.9}, {"branch": 2, "at": "q = (0, 1/13, 1/3)", "equivalent_wavevectors": 6, "frequency_cm-1": 23, "speed_km_per_s": 2.6, "lifetime_ps": 21, "percent_of_heat": 1.9}, {"branch": 3, "at": "q = (1/13, 0, 1/3)", "equivalent_wavevectors": 6, "frequency_cm-1": 39, "speed_km_per_s": 3.9, "lifetime_ps": 8.0, "percent_of_heat": 1.6}], "heat_capacity_weighted_anharmonic_linewidth_percent_of_frequency": 5.7, "cubic_forces_at_classical_thermal_displacements_percent_of_harmonic": 25, "four_phonon_percent_of_heat_carrying_phonons_scattering": 25, "tunnelling_percent_of_conductivity": 13}, "ground_state": {"method": "r²SCAN", "program": "dft", "energy_above_hull_meV_per_atom": 10, "magnetic_order": "none"}, "notes_on_the_results": {"notes": ["The conductivity would be 40% higher without four-phonon scattering, and unchanged in the relaxation-time approximation.", "Our own correction for the longest sound waves, which phono3py's mesh samples poorly, gives 6% of the conductivity.", "The grains' walls are taken to scatter every phonon. The conductivity in grains includes 0.21 W/(m K) of tunnelling, which was calculated again with the walls' scattering added to the modes' widths. The values by axis within one grain include tunnelling.", "Tunnelling isn't calculated again for the mean values without four-phonon scattering and with one isotope of each element, but is held at 0.21 W/(m K).", "By the fitted force constants, the lowest optical mode at Γ is 44 cm⁻¹, moving the atoms mostly perpendicular to c, with 67% of its kinetic energy on Zn (43% on Zn1 and 25% on Zn2), 12% on P and 11% on As; and the lowest mode of the waves that double the cell, at q = (0, 0, 3/2), is 25 cm⁻¹, moving the atoms mostly perpendicular to c, with 69% of its kinetic energy on Zn (58% on Zn1 and 11% on Zn2) and 27% on As. Under 40 cm⁻¹ the fit can be off by tens of cm⁻¹, and can hide a weak instability. A mode can be low because its atoms are heavy, so these shares needn't show which atom is held most loosely.", "At 300 K its phonons are strongly damped. Heat then also shifts their frequencies, which is left out, and can change the value by a third or more.", "A separate calculation of its harmonic spectrum, by frozen waves, found no imaginary mode at its own wavevectors.", "The remaining notes are on the crystal's structure and ground state.", "The crystal lies 10 meV per atom above another structure of this formula, one from our own calculations in space group Cmcm.", "At its size, the gap in r²SCAN is typically 20 to 40% too narrow, by our tests, and can be under half the real one."]}, "run_times": {"this_property": ["Drawing of randomly displaced supercells: 1 s on 4 vCPUs (AMD EPYC).", "r²SCAN single point, 80 runs: from 10 s (32 atoms, 2×2×2 k-mesh) to 59 s (40 atoms, 8 k-points) on 4 vCPUs, summing to 44 min.", "r²SCAN single point, 32 runs: from 6 s (32 atoms, 16 k-points) to 20 s (40 atoms, 12 k-points) on 16 vCPUs, summing to 4.8 min.", "r²SCAN DFPT permittivity and Born charges with their ground state (8 atoms, 169 k-points, 675-point k-mesh for the density and further k-points of its own for the field's response): 63 s on 16 vCPUs (AMD EPYC).", "phono3py and FourPhonon, phonon Boltzmann transport with three-phonon scattering and randomly sampled four-phonon processes, after a fit of force constants to given forces (8 atoms, 1,521 three-phonon q-points): 4.0 min on 16 vCPUs (Intel Xeon).", "Together these used 5.5 vCPU-hours."]}}